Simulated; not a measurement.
{"formula": "V2OF5", "space_group": "P1", "property": "band gap", "method": {"name": "HSE06, without phonons or spin–orbit coupling", "program": "dft", "known_error": "In our tests on seven magnetic oxides of Ti or V, HSE06's gap was 0.9 to 2.2 eV wider than the measured one."}, "notes": ["The least direct gap is taken within one spin.", "Excitations within a partly filled d shell can absorb light far below this gap.", "Coordinates of k are in the reciprocal axes of the conventional cell.", "The remaining notes are on the crystal's structure and ground state.", "r²SCAN+U can choose the wrong magnetic order, or give one to a crystal that really has none."], "values": {"band_gap_eV": 2.9, "gap_type": "indirect", "valence_top_at": "zone-boundary point k = (0.5, 0, 0.5)", "conduction_bottom_at": "zone-boundary point k = (0.5, 0.5, 0.5)", "least_direct_gap_eV": 2.95, "least_direct_gap_at": "zone-boundary point k = (0.5, 0.5, 0.5)", "sizes_of_the_largest_moments_within_atomic_spheres_μB": {"V": 1.47, "O": 0.17}}, "structure": {"cell": {"a": 5.117, "b": 5.135, "c": 13.264, "alpha": 89.82, "beta": 89.9, "gamma": 60.2}, "sites": [["V", "1a", 0, 0, 0], ["V", "1a", 0.0131, 0.9684, 0.4954], ["V", "1a", 0.3386, 0.2914, 0.67], ["V", "1a", 0.3758, 0.3226, 0.1588], ["V", "1a", 0.6631, 0.6644, 0.8282], ["V", "1a", 0.7138, 0.6459, 0.3363], ["O", "1a", 0.4115, 0.0086, 0.745], ["O", "1a", 0.657, 0.253, 0.083], ["O", "1a", 0.9263, 0.7137, 0.4115], ["F", "1a", 0.0006, 0.5992, 0.7454], ["F", "1a", 0.0149, 0.3881, 0.2422], ["F", "1a", 0.0684, 0.6659, 0.084], ["F", "1a", 0.0655, 0.2629, 0.5795], ["F", "1a", 0.2688, 0.0606, 0.0817], ["F", "1a", 0.2685, 0.6507, 0.5839], ["F", "1a", 0.351, 0.7112, 0.9157], ["F", "1a", 0.3465, 0.9031, 0.4143], ["F", "1a", 0.4169, 0.5836, 0.2513], ["F", "1a", 0.6033, 0.9862, 0.2479], ["F", "1a", 0.606, 0.3974, 0.7437], ["F", "1a", 0.6642, 0.0592, 0.576], ["F", "1a", 0.7445, 0.9173, 0.9143], ["F", "1a", 0.7544, 0.2984, 0.4084], ["F", "1a", 0.9507, 0.3108, 0.9108]], "relaxed_in": "r²SCAN+U (U = 1 eV on V)", "starting_structure": "a calculated one from the Materials Project"}, "ground_state": {"method": "r²SCAN+U", "program": "dft", "energy_above_hull_meV_per_atom": 0, "band_gap_eV": 1.37, "magnetic_order": "ferrimagnetic"}, "notes_on_the_results": {"notes": ["Both edges belong to the majority spin."]}, "run_times": {"this_property": ["HSE06 single point with band energies (24 atoms, 24 k-points, bands at 5 k-points, spin-polarised): 99 s on 16 vCPUs (AMD EPYC)."]}}